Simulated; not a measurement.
{"formula": "BaRh2B2N", "space_group": "I4/mmm", "property": "electric field gradients and quadrupole couplings", "method": {"name": "r²SCAN", "program": "dft", "known_error": "In our tests on 74 crystals, 83 quadrupole couplings of various elements lay typically 10% from the measured ones, and within 25% four times in five, though small ones can be far off."}, "notes": ["The gradients are for atoms at rest. Vzz is the tensor's principal value of largest size. A coupling is the size of eQVzz/h, for the isotope's tabulated quadrupole moment Q (Stone, IAEA, INDC(NDS)-0833, 2021)."], "caution": "Some of these results are doubtful; see the notes after them.", "values": {"sites": {"Ba": {"Vzz_1e21_V_per_m2": 2.55, "asymmetry": 0.0, "isotope": "137Ba", "quadrupole_coupling_size_MHz": 14.5, "highest_NQR_line_MHz": 7.27}, "Rh": {"Vzz_1e21_V_per_m2": 10.0, "asymmetry": 0.0}, "B": {"Vzz_1e21_V_per_m2": -1.4, "asymmetry": 0.0, "Vzz_axis": "along c (towards a neighbouring N)", "isotope": "11B", "quadrupole_coupling_size_MHz": 1.37, "highest_NQR_line_MHz": 0.685}, "N": {"Vzz_1e21_V_per_m2": 1.27, "asymmetry": 0.0, "isotope": "14N", "quadrupole_coupling_size_MHz": 0.626, "highest_NQR_line_MHz": 0.47}}}, "structure": {"cell": {"a": 3.965, "c": 10.138}, "sites": [["Ba", "2a", 0, 0, 0], ["Rh", "4d", 0, 0.5, 0.25], ["B", "4e", 0, 0, 0.3588], ["N", "2b", 0, 0, 0.5]], "relaxed_in": "r²SCAN", "starting_structure": "a calculated one, made by putting other elements into a structure from the Materials Project or the Crystallography Open Database and relaxing it with the learned potential PET-OMat"}, "ground_state": {"method": "r²SCAN", "program": "dft", "energy_above_hull_meV_per_atom": 32, "magnetic_order": "none"}, "notes_on_the_results": {"notes": ["By Löwdin's projections, B's p orbital along the axis of Vzz holds 0.84 electrons, and the two across it 0.73 each on average. These counts move charge from anions to cations, so they compare only between sites with like neighbours, and to about 0.03 electron. In our tests an imbalance of under 0.2 electron followed the gradient poorly.", "At Ba, Rh and N, a coarser mesh of k-points may change the gradient by up to a quarter, or by 0.04 × 10²¹ V/m² where it is small."]}, "run_times": {"this_property": ["r²SCAN single point with electric field gradients (6 atoms, 5,400 k-points): 8 s on 16 vCPUs (AMD EPYC).", "r²SCAN single point with electric field gradients (6 atoms, 2,304 k-points): 12 s on 4 vCPUs (AMD EPYC).", "r²SCAN single point (6 atoms, 1,125 k-points): 9 s on 4 vCPUs (AMD EPYC).", "Together these used 3.5 vCPU-minutes."]}}